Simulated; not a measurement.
{"formula": "Ru2ZrSi", "space_group": "Cmcm", "property": "Mössbauer parameters", "of": {"nucleus": "99Ru"}, "method": {"name": "r²SCAN", "program": "dft", "known_error": "In our tests its isomer shifts missed 11 measured ones by 0.06 mm/s on average, of a range of 1.9."}, "notes": ["The parameters are for atoms at rest. Velocities are for the γ ray of 89.4 keV. The coupling is eQVzz, for the excited level's tabulated quadrupole moment Q of +231 mb (Stone, IAEA, INDC(NDS)-0833, 2021).", "The isomer shift is against Ru metal, from the density at the nucleus by a straight line that is fitted to the measured shifts of 11 sites. Four of those are complex ions, which we calculated in salts of our own choice. We haven't compared this nucleus's calculated couplings with measured ones."], "values": {"sites": {"Ru": {"isomer_shift_mm_per_s": -0.27, "quadrupole_coupling_mm_per_s": -0.67, "Vzz_1e21_V_per_m2": -8.66, "asymmetry": 0.78, "Vzz_axis": "at 59° to its shortest bond (to Si)"}}}, "structure": {"cell": {"a": 3.181, "b": 10.338, "c": 7.353}, "sites": [["Ru", "8f", 0, 0.1386, 0.0411], ["Zr", "4c", 0, 0.4575, 0.25], ["Si", "4c", 0, 0.735, 0.25]], "relaxed_in": "r²SCAN", "starting_structure": "a calculated one from the Alexandria database"}, "ground_state": {"method": "r²SCAN", "program": "dft", "energy_above_hull_meV_per_atom": 63, "magnetic_order": "none"}, "notes_on_the_results": {"notes": ["By Löwdin's projections, Ru's d orbitals hold 7.43 electrons, and dxy + dx²−y² − (dxz + dyz)/2 − dz² is −0.13, with z along the axis of Vzz. These counts move charge from anions to cations, so they compare only between sites with like neighbours, and to about 0.03 electron. A positive imbalance makes Vzz more positive, but uneven p orbitals, which aren't counted, often outweigh it.", "The remaining notes are on the crystal's structure and ground state.", "The crystal lies 63 meV per atom above another structure of this formula, one from the Materials Project in space group Fm-3m."]}, "run_times": {"this_property": ["r²SCAN single point with electric field gradients, 2 runs (8 atoms): 6 s (1,600 k-points) and 12 s (3,456 k-points) on 16 vCPUs (AMD EPYC).", "r²SCAN single point (8 atoms, 800 k-points): 54 s on 4 vCPUs (Intel Xeon).", "Together these used 8.4 vCPU-minutes."]}}